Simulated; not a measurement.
{"material": "amorphous SiO₂/largely crystalline HfO₂ with an oxide layer of 50% Mg and 50% Nb", "family": "dipole layers between amorphous silica and largely crystalline hafnia", "design": {"dopant": "Nb", "codopant": "Mg", "share": 50}, "added_cations_1e14_per_cm2": {"Mg": 3.63, "Nb": 3.63}, "method": "Learned potentials made this structure. NEP89 quenched the two films, and PET-MAD relaxed them, and then, with every mass set to 25 u, melted the middle of the stack at 5000 K, held it at 3200 K for 4.5 ps, cooled it to 1400 K in 9 ps and then to 100 K, and relaxed it. r²SCAN at 500 eV (PAW, Γ point, dipole correction) then relaxed it for up to 12 steps, towards 0.12 eV/Å. Atoms tagged 0 stayed where the potentials put them, and those tagged 2 moved as one body. The undoped stacks' and crystalline oxides' values were calculated beforehand in the DFT code, with the same PAW files. A threshold shift is the vacuum step of a blank, which is the same stack with a layer of HfO₂, less this stack's.", "check_against_measurements": "This method missed its check: for six elements, differences between mean shifts were 0.32 V off, where 0.25 was allowed and predicting no change gives 0.44. That supports a large change's direction, and not its size. The other quantities are unchecked. No measured shift was compared for Nb.", "limits": "There is no silicon channel, gate metal or fixed charge, and the layer was put at the interface by hand. The potentials have no explicit long-range electrostatics. PET-MAD's energies favour large dipoles more than r²SCAN's do, so it probably exaggerates differences between layers. The slab's free faces can set its gap. The melt's height is fixed by an assumed volume for each oxide, which the added thickness mostly repeats.", "note": "This is one small glass. Its step scatters from glass to glass by 0.6 to 1.2 V, depending on the layer, so only the mean of many is a prediction. A state's shares are as the DFT code divides it among the atoms, and another division would give other shares.", "zero_of_the_shifts": "The blank only adds HfO₂ to HfO₂, which should shift nothing, yet its vacuum step lies 0.26 ± 0.05 V from that of the stack with no layer, for an unknown cause. So the zero of these shifts is unsure by about that much, and those from the blank were mostly more negative than the measured ones. This layer's mean shift is negative from the blank and positive from the stack with no layer, so the calculation doesn't show which way it moves a threshold.", "threshold_shift_of_all_cells_V": {"mean": -0.062, "standard_error": 0.082, "cells": 128, "mean_from_the_stack_with_no_layer": 0.203}, "r2SCAN": {"vacuum_step_hafnia_less_silica_eV": -0.952, "slab_gap_eV": 3.143, "highest_filled_state_shares": {"O": 0.95, "Si": 0.01, "Hf": 0.04, "Mg": 0.0, "Nb": 0.01}, "lowest_empty_state_shares": {"O": 0.33, "Si": 0.0, "Hf": 0.08, "Mg": 0.0, "Nb": 0.59}, "threshold_shift_V": -0.314, "largest_force_left_eV_per_angstrom": 0.112, "dopants": {"Mg": {"effective_coordination_number": 3.82, "oxygen_bond_angstrom": 1.992, "share_of_its_oxygens_on_Si": 0.73, "share_of_its_oxygens_on_Hf": 0.2}, "Nb": {"effective_coordination_number": 4.62, "oxygen_bond_angstrom": 1.929, "share_of_its_oxygens_on_Si": 0.33, "share_of_its_oxygens_on_Hf": 0.71}}, "Si_O_Si_bridges": 39, "oxygens_on_one_Si": 18, "O_O_bonds": 0}, "structure_from_the_learned_potentials": {"cell_angstrom": [10.5, 10.5, 29.0], "elements": "O O Si O O O O O O Si Si O Si Si Si O O O Si O O O Si O O O Si Si O O Si O O O Si O Si O O Si O O O O O Si O Si O Si Si O O Si Si Si O O O O O Si O O O O Si Si O O O O Hf O O Hf Hf O O Hf O O O Hf O O O O O O O O O Hf O O O Hf Hf O O Hf O Hf O O Hf O Hf O Hf O O O Hf O Hf Hf O O O O O Hf Hf O Hf Hf Hf Hf O O O O O O Hf O O O O Hf O O O O O O Mg O O Nb Mg O O O O O Mg O O Nb Mg Nb O Nb", "tags": "0111101110000010111110111110000101101110001000100110001101101110110101012112212111112221121122221122211112222121211112222211211211111122112222221111111111111111111111", "positions_angstrom": [[4.499, 5.243, 8.076], [2.487, 3.039, 9.116], [4.47, 2.778, 13.022], [4.099, 4.252, 12.488], [5.524, 6.42, 15.15], [5.368, 9.921, 7.906], [8.811, 2.875, 13.735], [10.498, 10.317, 10.215], [8.624, 6.2, 11.348], [0.792, 3.009, 8.727], [7.914, 2.068, 6.452], [8.447, 5.785, 8.586], [2.76, 0.124, 5.712], [0.438, 2.083, 5.942], [8.213, 6.797, 9.88], [2.792, 8.955, 5.299], [2.34, 6.237, 12.592], [9.274, 8.026, 9.592], [2.302, 7.097, 13.936], [7.104, 4.716, 13.81], [1.424, 8.087, 10.213], [0.823, 3.657, 5.557], [6.469, 6.227, 13.861], [6.217, 1.214, 9.884], [6.652, 7.27, 10.022], [5.602, 2.084, 12.042], [1.602, 2.51, 12.924], [3.788, 9.513, 8.1], [1.086, 4.467, 8.008], [6.609, 2.054, 5.447], [2.963, 7.455, 6.13], [7.446, 3.489, 10.717], [4.731, 3.863, 5.822], [1.146, 3.031, 14.374], [3.652, 4.238, 9.162], [4.02, 1.155, 5.294], [2.796, 4.925, 11.782], [9.935, 8.445, 12.045], [5.778, 6.576, 12.453], [8.201, 5.135, 7.129], [9.337, 1.757, 5.699], [6.716, 5.608, 6.56], [8.675, 0.878, 11.766], [8.079, 3.522, 7.157], [2.84, 0.066, 7.331], [6.01, 0.874, 8.322], [4.884, 3.482, 9.884], [5.057, 2.26, 5.98], [9.622, 5.495, 6.359], [10.095, 1.16, 11.012], [6.089, 2.754, 10.582], [3.342, 8.028, 7.607], [1.396, 0.926, 5.252], [5.08, 5.308, 6.547], [2.849, 8.762, 10.767], [2.352, 0.878, 16.801], [7.493, 1.018, 7.643], [2.452, 9.552, 12.063], [3.047, 5.29, 10.247], [1.676, 6.366, 6.146], [1.663, 3.763, 11.897], [5.67, 7.735, 11.288], [10.362, 2.462, 9.968], [4.261, 6.503, 5.749], [3.42, 9.777, 9.63], [1.071, 0.25, 17.73], [0.707, 5.04, 6.496], [10.448, 8.706, 10.492], [0.707, 1.94, 7.524], [3.119, 1.835, 12.989], [5.08, 1.998, 7.593], [4.093, 7.699, 10.873], [9.166, 4.809, 22.209], [5.652, 10.346, 20.107], [0.483, 7.989, 18.068], [3.914, 2.222, 23.314], [7.414, 2.223, 23.316], [5.686, 9.143, 15.87], [5.663, 6.171, 23.69], [2.074, 3.827, 18.455], [8.836, 9.667, 15.214], [2.238, 7.603, 19.805], [9.184, 0.314, 19.948], [0.769, 6.96, 16.305], [0.41, 8.946, 21.933], [9.167, 3.367, 23.738], [3.914, 8.945, 21.93], [7.398, 5.355, 18.156], [6.306, 3.22, 16.648], [3.918, 6.223, 21.731], [9.361, 5.12, 19.97], [3.939, 4.826, 18.178], [7.408, 8.944, 21.932], [9.158, 10.058, 22.216], [7.412, 6.225, 21.731], [9.159, 0.923, 23.689], [0.13, 2.842, 18.676], [0.324, 6.602, 19.696], [5.662, 10.061, 22.219], [7.418, 3.695, 21.923], [2.163, 3.364, 23.732], [0.525, 1.081, 19.562], [5.598, 5.006, 20.148], [5.834, 3.974, 18.424], [9.226, 7.711, 20.024], [0.414, 6.226, 21.73], [5.666, 4.811, 22.208], [5.663, 0.926, 23.695], [0.411, 7.468, 23.319], [8.862, 3.526, 16.257], [3.912, 7.469, 23.319], [3.862, 7.694, 17.96], [9.158, 8.613, 23.744], [2.434, 6.197, 15.332], [9.053, 4.067, 18.225], [2.123, 10.185, 20.024], [7.494, 6.885, 19.526], [0.412, 2.222, 23.313], [2.162, 6.169, 23.686], [3.916, 3.693, 21.921], [2.162, 0.922, 23.686], [0.41, 0.974, 21.73], [5.682, 7.544, 19.797], [7.279, 0.987, 19.534], [7.409, 7.469, 23.32], [7.82, 7.225, 13.882], [10.024, 4.082, 14.743], [2.162, 10.056, 22.214], [4.301, 7.779, 15.946], [4.058, 6.414, 19.642], [0.612, 5.372, 17.756], [9.786, 6.073, 15.337], [2.41, 0.446, 15.305], [7.748, 8.061, 17.666], [3.92, 0.974, 21.732], [2.162, 8.612, 23.742], [3.947, 0.913, 19.64], [7.168, 1.165, 14.709], [7.41, 0.975, 21.733], [0.414, 3.694, 21.919], [5.659, 8.616, 23.748], [2.166, 4.808, 22.208], [9.162, 6.171, 23.688], [5.665, 3.369, 23.734], [10.014, 5.189, 13.009], [5.334, 2.208, 19.189], [2.5, 2.465, 17.043], [5.115, 2.89, 14.453], [2.983, 10.177, 13.71], [7.744, 2.888, 19.075], [6.111, 9.156, 11.837], [6.986, 2.944, 14.983], [8.335, 4.344, 12.135], [7.409, 0.375, 17.657], [0.776, 7.676, 14.15], [2.085, 5.078, 20.086], [3.463, 8.215, 14.12], [2.374, 2.261, 19.727], [6.822, 0.313, 11.587], [2.21, 8.508, 16.426], [0.556, 1.418, 12.338], [7.491, 9.436, 16.478], [8.916, 0.758, 13.851], [9.544, 6.996, 13.21], [3.495, 0.053, 17.792], [2.232, 8.867, 18.328]]}, "structure_after_r2SCAN": {"cell_angstrom": [10.5, 10.5, 29.0], "elements": "O O Si O O O O O O Si Si O Si Si Si O O O Si O O O Si O O O Si Si O O Si O O O Si O Si O O Si O O O O O Si O Si O Si Si O O Si Si Si O O O O O Si O O O O Si Si O O O O Hf O O Hf Hf O O Hf O O O Hf O O O O O O O O O Hf O O O Hf Hf O O Hf O Hf O O Hf O Hf O Hf O O O Hf O Hf Hf O O O O O Hf Hf O Hf Hf Hf Hf O O O O O O Hf O O O O Hf O O O O O O Mg O O Nb Mg O O O O O Mg O O Nb Mg Nb O Nb", "tags": "0111101110000010111110111110000101101110001000100110001101101110110101012112212111112221121122221122211112222121211112222211211211111122112222221111111111111111111111", "positions_angstrom": [[4.499, 5.243, 8.076], [2.504, 3.062, 9.12], [4.652, 2.807, 13.045], [4.267, 4.283, 12.524], [5.791, 6.485, 15.176], [5.368, 9.921, 7.906], [9.024, 2.974, 13.723], [10.611, 10.32, 10.206], [8.764, 6.204, 11.333], [0.792, 3.009, 8.727], [7.914, 2.068, 6.452], [8.447, 5.785, 8.586], [2.76, 0.124, 5.712], [0.438, 2.083, 5.942], [8.318, 6.809, 9.885], [2.792, 8.955, 5.299], [2.546, 6.281, 12.626], [9.393, 8.026, 9.579], [2.582, 7.205, 13.931], [7.282, 4.761, 13.775], [1.541, 8.077, 10.23], [0.823, 3.657, 5.557], [6.688, 6.286, 13.856], [6.27, 1.231, 9.876], [6.778, 7.333, 10.049], [5.765, 2.118, 12.046], [1.784, 2.517, 12.911], [3.788, 9.513, 8.1], [1.086, 4.467, 8.008], [6.609, 2.054, 5.447], [2.963, 7.455, 6.13], [7.544, 3.507, 10.694], [4.731, 3.863, 5.822], [1.338, 3.008, 14.375], [3.693, 4.233, 9.18], [4.02, 1.155, 5.294], [2.961, 4.956, 11.819], [10.098, 8.467, 12.044], [5.935, 6.643, 12.483], [8.201, 5.135, 7.129], [9.337, 1.757, 5.699], [6.716, 5.608, 6.56], [8.823, 0.906, 11.795], [8.079, 3.522, 7.157], [2.84, 0.066, 7.331], [6.01, 0.874, 8.322], [4.939, 3.473, 9.886], [5.057, 2.26, 5.98], [9.622, 5.495, 6.359], [10.228, 1.158, 11.02], [6.179, 2.779, 10.559], [3.342, 8.028, 7.607], [1.396, 0.926, 5.252], [5.08, 5.308, 6.547], [2.955, 8.77, 10.786], [2.84, 1.133, 16.774], [7.493, 1.018, 7.643], [2.568, 9.551, 12.091], [3.156, 5.306, 10.276], [1.676, 6.366, 6.146], [1.82, 3.801, 11.931], [5.802, 7.792, 11.313], [10.412, 2.472, 9.991], [4.261, 6.503, 5.749], [3.45, 9.799, 9.631], [1.554, 0.502, 17.703], [0.707, 5.04, 6.496], [10.566, 8.704, 10.478], [0.707, 1.94, 7.524], [3.304, 1.862, 12.944], [5.08, 1.998, 7.593], [4.23, 7.745, 10.88], [9.67, 5.118, 22.185], [6.144, 10.624, 20.09], [0.912, 8.264, 18.054], [4.418, 2.532, 23.291], [7.918, 2.533, 23.293], [6.086, 9.254, 15.814], [6.167, 6.481, 23.666], [2.553, 4.092, 18.437], [9.228, 9.782, 15.183], [2.697, 7.889, 19.782], [9.686, 0.595, 19.929], [1.078, 7.177, 16.288], [0.914, 9.255, 21.909], [9.671, 3.676, 23.715], [4.418, 9.254, 21.906], [7.884, 5.587, 18.079], [6.626, 3.409, 16.626], [4.422, 6.533, 21.707], [9.803, 5.387, 19.955], [4.427, 5.1, 18.178], [7.912, 9.253, 21.908], [9.663, 10.367, 22.192], [7.916, 6.534, 21.707], [9.664, 1.233, 23.665], [0.621, 3.11, 18.671], [0.773, 6.878, 19.677], [6.166, 10.371, 22.196], [7.923, 4.004, 21.899], [2.667, 3.674, 23.709], [1.027, 1.354, 19.538], [6.151, 5.328, 20.11], [6.315, 4.236, 18.408], [9.665, 7.959, 19.983], [0.919, 6.535, 21.706], [6.171, 5.121, 22.184], [6.167, 1.236, 23.672], [0.915, 7.778, 23.296], [9.221, 3.628, 16.28], [4.417, 7.779, 23.295], [4.311, 7.973, 17.937], [9.662, 8.922, 23.72], [2.698, 6.332, 15.34], [9.534, 4.318, 18.191], [2.62, 10.458, 20.001], [7.948, 7.077, 19.52], [0.917, 2.531, 23.289], [2.666, 6.479, 23.662], [4.421, 4.003, 21.897], [2.666, 1.232, 23.662], [0.914, 1.284, 21.706], [6.162, 7.829, 19.751], [7.774, 1.243, 19.5], [7.913, 7.778, 23.296], [8.051, 7.26, 13.892], [10.282, 4.161, 14.72], [2.666, 10.366, 22.19], [4.662, 7.945, 15.91], [4.542, 6.706, 19.614], [1.021, 5.628, 17.751], [10.12, 6.176, 15.316], [2.897, 0.626, 15.3], [8.184, 8.255, 17.608], [4.424, 1.284, 21.708], [2.666, 8.922, 23.718], [4.444, 1.169, 19.617], [7.465, 1.221, 14.784], [7.914, 1.284, 21.709], [0.919, 4.004, 21.895], [6.164, 8.925, 23.724], [2.67, 5.118, 22.184], [9.667, 6.481, 23.664], [6.169, 3.678, 23.71], [10.216, 5.252, 12.969], [5.822, 2.478, 19.186], [2.971, 2.724, 17.005], [5.342, 2.87, 14.46], [3.221, 10.224, 13.691], [8.227, 3.142, 19.033], [6.223, 9.221, 11.859], [7.22, 3.012, 14.966], [8.498, 4.369, 12.098], [7.835, 0.563, 17.642], [1.058, 7.812, 14.132], [2.57, 5.359, 20.053], [3.78, 8.292, 14.074], [2.881, 2.537, 19.692], [6.955, 0.376, 11.605], [2.613, 8.67, 16.384], [0.726, 1.432, 12.32], [7.871, 9.625, 16.45], [9.175, 0.844, 13.841], [9.787, 7.041, 13.247], [3.969, 0.296, 17.763], [2.678, 9.112, 18.282]]}, "run_times": ["melt and quench of 2 cells with the learned potential PET-MAD, 64 runs (166 atoms): 3,460 to 5,289 s each on 4 vCPUs (AMD EPYC).", "r²SCAN relaxation, 128 runs (166 atoms): 103 to 1,461 s each on 16 vCPUs (AMD EPYC, Intel Xeon).", "HSE06 single point, 4 runs (166 atoms): 423 to 511 s each on 16 vCPUs (AMD EPYC)."]}